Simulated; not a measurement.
{"formula": "Ta3Rh4Pd", "space_group": "Pmma", "property": "relaxed structure and formation energy", "method": {"name": "r²SCAN", "program": "dft", "known_error": "On alloys and other crystals with few anions or none in our tests, it missed measured formation enthalpies by 0.05 eV per atom and volumes by 1.5% on average. Its competing phases and elements may have used any of our builds. Put on one zero, their energies agreed within 0.13 meV per atom in nine of ten, but about one magnetic run in fifty ended in another state."}, "notes": ["A learned potential took the relaxation's first steps, and DFT finished it. No distortion of lower symmetry was looked for, except any that an order of spins or orbitals brings, so the crystal may be unstable against one.", "The values with spin–orbit coupling rest on a further run, with no atom moved. All the others leave it out.", "The hull is built from a list of measured and predicted phases of these elements, in the same method. Most of those were relaxed by a learned potential and then loosely by DFT, which in a few left the potential's cell as it was.", "In our tests the cohesive energies of 22 transition metals missed by 0.4 eV per atom on average, and a compound carries its elements' errors in proportion.", "The states at the Fermi level are averaged over about 0.1 eV.", "A label such as Ta1 counts that element's sites, in the structure's order.", "The formation energy is relative to bcc Ta, fcc Rh and fcc Pd (ferromagnetic in r²SCAN, unlike the real metal; the moments lower that metal by about 10 meV per Pd atom).", "Our list of phases has no other structure of this formula, so none was compared."], "values": {"formation_energy_eV_per_atom": -0.496, "energy_above_hull_meV_per_atom": 77, "cohesive_energy_eV_per_atom": 6.71, "band_gap_eV": 0.0, "states_at_fermi_level_per_eV_per_atom": 0.69, "unenhanced_sommerfeld_coefficient_mJ_per_K2_per_mol_of_atoms": 1.62, "density_g_per_cm3": 14.5, "volume_Å3_per_atom": 15.19, "magnetic_order": "none", "formation_energy_with_spin_orbit_eV_per_atom": -0.498, "band_gap_with_spin_orbit_eV": 0.0, "states_at_fermi_level_with_spin_orbit_per_eV_per_atom": 0.69, "dimensions_of_bonding": 3, "is_polar": false, "nearest_neighbours_Å": {"Ta–Rh": 2.69, "Rh–Pd": 2.72}, "neighbours": {"Ta1": "8 Rh (4 at 2.76 and 4 at 2.78 Å), 2 Pd at 2.83 Å and 2 Ta at 2.89 Å [cuboctahedron]", "Ta2": "8 Rh (2 at 2.69, 4 at 2.71 and 2 at 2.91 Å) and 4 Ta (2 at 2.84 and 2 at 2.89 Å) [anticuboctahedron]", "Ta3": "8 Rh (2 at 2.69, 4 at 2.76 and 2 at 2.84 Å), 2 Pd at 2.76 Å and 2 Ta at 2.84 Å [anticuboctahedron]", "Rh1": "6 Ta (2 at 2.71, 2 at 2.76 and 2 at 2.78 Å), 2 Pd at 2.78 Å and 4 Rh (2 at 2.81, 1 at 2.83 and 1 at 2.84 Å) [cuboctahedron]", "Rh2": "6 Ta at 2.69 to 2.91 Å, 2 Pd at 2.72 Å and 4 Rh (1 at 2.77, 2 at 2.81 and 1 at 2.90 Å) [anticuboctahedron]", "Pd": "8 Rh (4 at 2.72 and 4 at 2.78 Å) and 4 Ta (2 at 2.76 and 2 at 2.83 Å) [cuboctahedron]"}, "lowest_mixture_of_other_formulas": [{"formula": "TaRh2", "space_group": "I4_1/amd", "share_of_atoms": 0.713, "formation_energy_eV_per_atom": -0.633, "structure_is_from": "our own calculations"}, {"formula": "TaPd2", "space_group": "Immm", "share_of_atoms": 0.188, "formation_energy_eV_per_atom": -0.456, "structure_is_from": "the Materials Project"}, {"formula": "Ta3Rh", "space_group": "Pm-3n", "share_of_atoms": 0.1, "formation_energy_eV_per_atom": -0.364, "structure_is_by_analogy": true}], "energy_above_that_mixture_meV_per_atom": 77}, "structure": {"cell": {"a": 8.96, "b": 5.665, "c": 4.789}, "sites": [["Ta", "2a", 0, 0, 0], ["Ta", "2e", 0.25, 0, 0.3813], ["Ta", "2f", 0.25, 0.5, 0.3356], ["Rh", "4h", 0, 0.2503, 0.5], ["Rh", "4k", 0.25, 0.2557, 0.8534], ["Pd", "2b", 0, 0.5, 0]], "relaxed_in": "r²SCAN", "before_relaxation": {"source": "a calculated one from the Alexandria database", "space_group": "Pmma", "cell": {"a": 9.026, "b": 5.715, "c": 4.826}, "sites": [["Ta", "2a", 0, 0, 0], ["Ta", "2e", 0.25, 0, 0.3774], ["Ta", "2f", 0.25, 0.5, 0.3371], ["Rh", "4h", 0, 0.2501, 0.5], ["Rh", "4k", 0.25, 0.2552, 0.8537], ["Pd", "2b", 0, 0.5, 0]]}}, "notes_on_the_results": {"notes": ["No lower state came from starting with parallel or opposed spins."]}, "run_times": {"relaxation_and_ground_state": ["The learned potential PET-MAD, first guess at the structure, which DFT may not use (16 atoms): 16 s on 4 vCPUs (AMD EPYC).", "r²SCAN single point, 2 runs (16 atoms): 18 s (144 k-points, light settings) and 28 s (36 k-points, spin-polarised) on 4 vCPUs (Intel Xeon).", "r²SCAN single point, 9 runs: from 13 s (16 atoms, 144 k-points, spin-polarised, light settings) to 54 s (16 atoms, 392 k-points) on 16 vCPUs, summing to 3.7 min.", "r²SCAN relaxation (16 atoms, 180 k-points, 6 steps): 33 s on 16 vCPUs (Intel Xeon).", "r²SCAN single point with band energies (16 atoms, 180 k-points, bands at 195 k-points): 43 s on 16 vCPUs (Intel Xeon).", "r²SCAN single point with density of states (16 atoms, 90 k-points, 720-point k-mesh for the density of states): 17 s on 16 vCPUs (Intel Xeon).", "r²SCAN+SOC single point with density of states (16 atoms, 90 k-points, 720-point k-mesh for the density of states): 99 s on 16 vCPUs (Intel Xeon).", "Together these used 1.9 vCPU-hours."]}}